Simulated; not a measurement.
{"material": "amorphous Ga₂Hf₂O₇ on Si₃Ge", "family": "amorphous insulators on silicon, germanium and other cubic channels", "design": {"channel": "Si3Ge", "host": "Hf", "guest": "Ga", "share": 0.5, "nitrogen": 0}, "what": "one cell of amorphous Ga₂Hf₂O₇", "formula": "Ga20Hf20O70", "method": "Quenched from the melt with the learned potential PET-MAD, which also gave the vibrations, and relaxed with its cell in r²SCAN (our DFT code). The gap with vibrations is from one snapshot, so its difference from the gap at rest is noisy. A gap is at Γ. It passes over one filled level for every 20 anions, and up to as many empty ones that are spread over fewer than ten atoms. The optical permittivity is from r²SCAN in VASP.", "check_against_measurements": {"summary": "This method failed its check, against internal photoemission from one group on 12 channels and photoemission from seven groups on silicon. Between channels, a change in the insulator's conduction edge over the channel's valence edge was 0.68 eV off (root mean square), where 0.5 was allowed and predicting no change gives 0.70. A change of insulator was 0.69 eV off for electrons, against 0.64, and 0.87 for holes, against 0.92. Without silica, both were about twice as far off as predicting no change. Against internal photoemission, the conduction edges of insulators other than silica lay 0.5 eV too low on silicon, on average, and 0.5 eV too high on germanium. Barriers for holes were 0.7 eV too high on average, and Al₂O₃'s and HfO₂'s on silicon 0.9 to 2.3 eV too high. Nine of the alloy channels weren't compared, SiGe among them. The channel's gap, which the barrier for electrons subtracts, is unchecked, as are the density, the permittivity and the bonds.", "properties": {}}, "caveats": ["By our own rule, a cell is partly crystallised if its cations' strongest Bragg peak is over half a perfect crystal's. Glassy ones have 0.15 to 0.4 of it, and some lie between.", "The hybrid's gaps of these glasses can miss those of real films by about 2 eV either way. Silica's is 9.9 eV against a measured 8.9 (Afanas'ev and Stesmans, 2000)."], "quench_ps": 14.7, "partly_crystallised": false, "density_g_cm3": 7.342, "optical_permittivity_zz": 3.841, "gap_ev": {"r2scan": 3.725, "hse06": 4.812, "dielectric_dependent_pbe0": 5.654, "dielectric_dependent_pbe0_with_vibrations": 5.465}, "cations": {"Ga": {"anions_around": 4.25, "median_bond_angstrom": 1.866}, "Hf": {"anions_around": 6.5, "median_bond_angstrom": 2.118}}, "largest_force_left_ev_angstrom": 0.029, "structure_from_learned_potential": {"lattice_angstrom": [[11.137, 0.0, 0.0], [0.0, 11.137, 0.0], [0.0, 0.0, 11.137]], "sites_fractional": [["Ga", 0.7703, 0.9837, 0.5954], ["O", 0.4082, 0.1975, 0.8435], ["O", 0.8187, 0.0509, 0.4503], ["Ga", 0.3744, 0.9161, 0.8234], ["O", 0.8882, 0.3488, 0.4229], ["O", 0.9249, 0.5713, 0.2871], ["O", 0.791, 0.8192, 0.6171], ["Hf", 0.474, 0.4097, 0.4467], ["O", 0.7683, 0.6779, 0.8515], ["O", 0.2628, 0.9982, 0.9125], ["O", 0.2015, 0.588, 0.275], ["O", 0.5432, 0.7778, 0.6434], ["O", 0.6633, 0.4062, 0.4513], ["O", 0.8297, 0.1279, 0.0072], ["Hf", 0.2059, 0.1397, 0.5187], ["Ga", 0.4176, 0.2132, 0.0073], ["Hf", 0.5738, 0.6215, 0.1935], ["O", 0.6168, 0.0435, 0.596], ["Ga", 0.1511, 0.9733, 0.2898], ["Hf", 0.1957, 0.4388, 0.6552], ["O", 0.6874, 0.9221, 0.9374], ["Ga", 0.6901, 0.0422, 0.0412], ["Ga", 0.8476, 0.9761, 0.3021], ["O", 0.2193, 0.7456, 0.9376], ["Hf", 0.1413, 0.9061, 0.0189], ["O", 0.0295, 0.2117, 0.8481], ["O", 0.5021, 0.7851, 0.2258], ["O", 0.7679, 0.2895, 0.2191], ["O", 0.0242, 0.9316, 0.8972], ["Hf", 0.8987, 0.6941, 0.6944], ["Hf", 0.1759, 0.2114, 0.152], ["O", 0.1769, 0.7411, 0.4308], ["O", 0.4575, 0.5467, 0.3171], ["O", 0.941, 0.5366, 0.004], ["Ga", 0.8866, 0.2137, 0.1344], ["Ga", 0.2635, 0.4951, 0.1516], ["O", 0.3659, 0.2483, 0.4543], ["Hf", 0.3968, 0.6507, 0.6316], ["O", 0.248, 0.8589, 0.2213], ["O", 0.3539, 0.1288, 0.136], ["O", 0.0246, 0.6738, 0.8285], ["Hf", 0.7675, 0.5356, 0.9681], ["Ga", 0.9608, 0.3607, 0.5808], ["O", 0.9759, 0.6541, 0.5428], ["O", 0.2164, 0.6151, 0.676], ["Ga", 0.0692, 0.6432, 0.9898], ["Ga", 0.9157, 0.1825, 0.4191], ["Hf", 0.3247, 0.7189, 0.3073], ["Hf", 0.5346, 0.1629, 0.714], ["O", 0.7081, 0.9815, 0.2045], ["Ga", 0.1579, 0.8705, 0.5295], ["O", 0.6807, 0.4706, 0.144], ["O", 0.2316, 0.2404, 0.99], ["Hf", 0.0651, 0.5932, 0.4062], ["Hf", 0.6652, 0.6997, 0.5233], ["Ga", 0.5864, 0.9094, 0.2898], ["O", 0.2192, 0.1299, 0.3247], ["Hf", 0.4756, 0.9219, 0.5432], ["O", 0.8162, 0.3061, 0.6627], ["O", 0.0595, 0.8398, 0.6648], ["O", 0.0302, 0.7621, 0.0947], ["O", 0.1548, 0.0629, 0.6888], ["O", 0.635, 0.8585, 0.4388], ["O", 0.4042, 0.7531, 0.47], ["O", 0.1049, 0.0339, 0.138], ["O", 0.521, 0.3026, 0.285], ["O", 0.4797, 0.372, 0.0277], ["O", 0.6498, 0.4545, 0.8265], ["O", 0.2955, 0.9732, 0.513], ["O", 0.873, 0.0513, 0.7111], ["O", 0.9362, 0.1195, 0.2657], ["O", 0.2535, 0.2593, 0.6462], ["Hf", 0.2185, 0.1886, 0.8135], ["O", 0.6871, 0.6221, 0.3473], ["O", 0.2683, 0.3481, 0.2189], ["Hf", 0.7781, 0.4527, 0.3198], ["Hf", 0.8406, 0.2044, 0.8274], ["O", 0.551, 0.5586, 0.5739], ["O", 0.5331, 0.3184, 0.6235], ["O", 0.8491, 0.3633, 0.9154], ["O", 0.1642, 0.5078, 0.0187], ["O", 0.775, 0.58, 0.6199], ["O", 0.3427, 0.4899, 0.5472], ["O", 0.579, 0.1639, 0.0696], ["O", 0.5785, 0.6175, 0.9938], ["O", 0.0219, 0.2983, 0.0957], ["O", 0.4693, 0.8134, 0.9161], ["O", 0.0342, 0.2097, 0.53], ["Ga", 0.6428, 0.7699, 0.9258], ["Ga", 0.1644, 0.7416, 0.7672], ["O", 0.4054, 0.5778, 0.8243], ["O", 0.377, 0.6187, 0.1132], ["O", 0.7551, 0.6848, 0.1066], ["O", 0.078, 0.9851, 0.4374], ["Ga", 0.5083, 0.4789, 0.9052], ["O", 0.4829, 0.0147, 0.3655], ["Ga", 0.6121, 0.3115, 0.1446], ["Ga", 0.8944, 0.7162, 0.1889], ["Hf", 0.6794, 0.4256, 0.6455], ["Ga", 0.021, 0.9878, 0.7454], ["O", 0.2015, 0.3783, 0.8247], ["O", 0.3098, 0.8085, 0.7122], ["O", 0.0144, 0.439, 0.7182], ["O", 0.6661, 0.1716, 0.8229], ["Ga", 0.3758, 0.682, 0.9577], ["O", 0.0975, 0.4427, 0.4967], ["O", 0.9138, 0.8323, 0.3009], ["Hf", 0.0429, 0.3863, 0.9243], ["Hf", 0.409, 0.1642, 0.3031], ["O", 0.4323, 0.011, 0.7043]]}, "structure_after_r2scan": {"lattice_angstrom": [[11.348, 0.234, 0.119], [0.234, 11.059, 0.131], [0.119, 0.131, 10.973]], "sites_fractional": [["Ga", 0.7751, 0.9655, 0.6149], ["O", 0.4034, 0.2026, 0.8448], ["O", 0.83, 0.0333, 0.4689], ["Ga", 0.3733, 0.9183, 0.8251], ["O", 0.887, 0.331, 0.4143], ["O", 0.9172, 0.5661, 0.2805], ["O", 0.7859, 0.7984, 0.6227], ["Hf", 0.4753, 0.4058, 0.4483], ["O", 0.7665, 0.6681, 0.8463], ["O", 0.2626, 0.0, 0.9186], ["O", 0.2015, 0.5973, 0.2757], ["O", 0.5398, 0.774, 0.6431], ["O", 0.6609, 0.3979, 0.446], ["O", 0.8321, 0.1214, 0.0101], ["Hf", 0.2145, 0.1473, 0.5209], ["Ga", 0.4443, 0.207, 0.0026], ["Hf", 0.5721, 0.6202, 0.1942], ["O", 0.6224, 0.0306, 0.6067], ["Ga", 0.1616, 0.9809, 0.2905], ["Hf", 0.1817, 0.4549, 0.6368], ["O", 0.6798, 0.9225, 0.9323], ["Ga", 0.7012, 0.0315, 0.0442], ["Ga", 0.8452, 0.9579, 0.3191], ["O", 0.2162, 0.7446, 0.9416], ["Hf", 0.1455, 0.9085, 0.0264], ["O", 0.0225, 0.2138, 0.8448], ["O", 0.5, 0.7867, 0.2216], ["O", 0.7648, 0.2795, 0.219], ["O", 0.0292, 0.9404, 0.9069], ["Hf", 0.9041, 0.6552, 0.6927], ["Hf", 0.1769, 0.221, 0.1543], ["O", 0.1777, 0.7562, 0.4225], ["O", 0.4545, 0.5513, 0.3205], ["O", 0.9361, 0.5395, 0.0049], ["Ga", 0.887, 0.1969, 0.1428], ["Ga", 0.2614, 0.5002, 0.1536], ["O", 0.3717, 0.2449, 0.4539], ["Hf", 0.3967, 0.6493, 0.6341], ["O", 0.2501, 0.8623, 0.2108], ["O", 0.3517, 0.1427, 0.1225], ["O", 0.0259, 0.6781, 0.8274], ["Hf", 0.7666, 0.528, 0.9684], ["Ga", 0.9556, 0.3705, 0.563], ["O", 0.9842, 0.6832, 0.5391], ["O", 0.2162, 0.6234, 0.672], ["Ga", 0.0632, 0.6448, 0.9901], ["Ga", 0.9307, 0.1589, 0.4313], ["Hf", 0.3261, 0.7192, 0.3086], ["Hf", 0.5391, 0.1569, 0.7164], ["O", 0.7176, 0.9646, 0.2074], ["Ga", 0.1645, 0.8786, 0.5301], ["O", 0.6846, 0.4691, 0.1451], ["O", 0.1977, 0.262, 0.9845], ["Hf", 0.0518, 0.6237, 0.3889], ["Hf", 0.6658, 0.6948, 0.5249], ["Ga", 0.5855, 0.9052, 0.2844], ["O", 0.2287, 0.1337, 0.3241], ["Hf", 0.4773, 0.9211, 0.5433], ["O", 0.8239, 0.3042, 0.6619], ["O", 0.0757, 0.8565, 0.6688], ["O", 0.0222, 0.7623, 0.0986], ["O", 0.1601, 0.0753, 0.6939], ["O", 0.6332, 0.8545, 0.4359], ["O", 0.4015, 0.7556, 0.4712], ["O", 0.1106, 0.0461, 0.1403], ["O", 0.5195, 0.307, 0.2818], ["O", 0.4979, 0.3647, 0.0232], ["O", 0.6551, 0.451, 0.8212], ["O", 0.2988, 0.9758, 0.5128], ["O", 0.8743, 0.0458, 0.7206], ["O", 0.9286, 0.0975, 0.2735], ["O", 0.2501, 0.2749, 0.642], ["Hf", 0.2146, 0.2037, 0.8113], ["O", 0.6827, 0.6175, 0.3438], ["O", 0.2719, 0.3505, 0.2218], ["Hf", 0.7794, 0.4442, 0.3164], ["Hf", 0.8416, 0.2043, 0.8278], ["O", 0.5516, 0.5538, 0.5784], ["O", 0.5359, 0.3114, 0.622], ["O", 0.8492, 0.3606, 0.9247], ["O", 0.1552, 0.5059, 0.0287], ["O", 0.7809, 0.5603, 0.5952], ["O", 0.3429, 0.4908, 0.5476], ["O", 0.5842, 0.1508, 0.0837], ["O", 0.5808, 0.612, 0.9921], ["O", 0.0109, 0.2963, 0.1188], ["O", 0.4704, 0.8133, 0.919], ["O", 0.0432, 0.2193, 0.5297], ["Ga", 0.6468, 0.7666, 0.9303], ["Ga", 0.164, 0.7482, 0.7699], ["O", 0.4056, 0.5764, 0.8262], ["O", 0.3772, 0.6157, 0.1111], ["O", 0.7447, 0.6933, 0.0992], ["O", 0.0829, 0.9992, 0.4376], ["Ga", 0.5166, 0.4812, 0.9028], ["O", 0.4846, 0.0175, 0.359], ["Ga", 0.6185, 0.3077, 0.1449], ["Ga", 0.8821, 0.7133, 0.1816], ["Hf", 0.6796, 0.4166, 0.6397], ["Ga", 0.0289, 0.9971, 0.7522], ["O", 0.1668, 0.3935, 0.8104], ["O", 0.3147, 0.8066, 0.7207], ["O", 0.9881, 0.4766, 0.6883], ["O", 0.6662, 0.1755, 0.8254], ["Ga", 0.3745, 0.6858, 0.9556], ["O", 0.0872, 0.4642, 0.477], ["O", 0.9081, 0.8074, 0.3132], ["Hf", 0.0379, 0.3801, 0.9455], ["Hf", 0.4108, 0.1709, 0.2937], ["O", 0.428, 0.0163, 0.7026]]}, "run_times": ["r²SCAN and HSE06 on the channel's crystal in our DFT code (8 atoms): 120 s on 16 vCPUs (Intel Xeon).", "melt, quench and vibrations of the glass with PET-MAD, 6 runs (110 atoms): 1,076 to 1,685 s each on 4 vCPUs (Intel Xeon).", "r²SCAN relaxation of the glass in our DFT code, 6 runs (110 atoms): 216 to 539 s each on 16 vCPUs (AMD EPYC).", "levels of the glass in our DFT code, once with HSE06 and twice with dielectric-dependent PBE0, 6 runs (110 atoms): 463 to 854 s each on 16 vCPUs (AMD EPYC, Intel Xeon).", "melt and quench of the insulator on the channel with PET-MAD, 10 runs (225 atoms): 905 to 1,624 s each on 16 vCPUs (AMD EPYC, Intel Xeon).", "r²SCAN relaxation of the stack in our DFT code, 10 runs (225 atoms): 192 to 429 s each on 16 vCPUs (AMD EPYC, Intel Xeon)."]}